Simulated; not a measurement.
{"formula": "Rb2KMoF6", "space_group": "Fm-3m", "property": "effective masses", "method": {"name": "r²SCAN+U without spin–orbit coupling or phonons, as the bare bands' conductivity masses, averaged over each edge's carriers at 300 K", "program": "The DFT code and BoltzTraP2 26.3.1"}, "notes": ["The distance to the next band is the least at one k-point, among the states within 0.1 eV of the edge.", "A density-of-states mass is that of one band with both spins which would hold as many carriers.", "The moments are held in their order, which a real crystal may have lost at 300 K. Another order, even of nearly the same energy, can halve or double a heavy mass.", "These masses can depend strongly on the U, and with the same U two codes differed by a quarter in one of our tests. Real carriers in such a crystal may hop as small polarons, which are left out.", "The remaining notes are on the crystal's structure and ground state.", "A real form can lie above another if it is made at high pressure or temperature. DFT can also misrank two forms, as r²SCAN puts rutile above anatase, and hcp Co above bcc.", "The gap in r²SCAN+U may be too narrow, but a U on Mo or W can also open a gap in a crystal that is really a metal.", "r²SCAN+U can choose the wrong magnetic order, or give one to a crystal that really has none."], "caution": "Some of these results are doubtful; see the notes after them.", "values": {"electron_mass_mₑ": 0.53, "electron_density_of_states_mass_mₑ": 0.33, "effective_density_of_conduction_states_at_300_K_per_cm3": 4.8e+18, "conduction_bottom_at": "Γ", "distance_to_the_next_conduction_band_of_its_spin_eV": 1.47, "distance_to_the_conduction_bottom_of_the_other_spin_eV": 0.17, "hole_mass_mₑ": 22, "hole_density_of_states_mass_mₑ": 25, "effective_density_of_valence_states_at_300_K_per_cm3": 3.2e+21, "valence_top_at": "W", "distance_to_the_next_valence_band_of_its_spin_eV": 0.0, "distance_to_the_valence_top_of_the_other_spin_eV": "over 3"}, "structure": {"cell": {"a": 9.083}, "sites": [["Rb", "8c", 0.25, 0.25, 0.25], ["K", "4a", 0, 0, 0], ["Mo", "4b", 0.5, 0.5, 0.5], ["F", "24e", 0.2735, 0, 0]], "relaxed_in": "r²SCAN+U (U = 2.7 eV on Mo)", "starting_structure": "a calculated one from the Materials Project"}, "ground_state": {"method": "r²SCAN+U", "program": "dft", "energy_above_hull_meV_per_atom": 12, "magnetic_order": "ferromagnetic", "kind_of_order_is_decided_in_this_method": false}, "notes_on_the_results": {"notes": ["Holes, whose edge lies at W: 21.8 mₑ in all directions. Their density-of-states mass, that of one band with both spins which would hold as many carriers as all their valleys do, is 25.1 mₑ. At the edge's own wavevector, the next band of its spin lies 0.07 eV lower. Among the states within 0.1 eV of the edge, that vertical distance falls to zero. The other spin's edge lies about 3.29 eV lower.", "The remaining notes are on the crystal's structure and ground state.", "The crystal lies 12 meV per atom above another structure of this formula, one from our own calculations in space group I4/m.", "The magnetic order is undecided, since the lowest states are too close to rank with confidence.", "The gap depends on the order: in r²SCAN+U and on the same k-points, another state, with opposed spins and no net moment, has a gap that is 0.08 eV wider."], "on_the_method": {"known_error": "We have no test on magnets or on bands as narrow as its holes', whose masses depend strongly on the functional and the U, and whose real carriers often hop as small polarons."}}, "run_times": {"this_property": ["r²SCAN+U single point with band energies, 3 runs (10 atoms, 6×6×6 k-mesh, spin-polarised): from 16 s (bands at 1 k-point) to 19 s (bands at 20 k-points) on 4 vCPUs (AMD EPYC), summing to 53 s.", "r²SCAN+U single point with band energies, 3 runs (10 atoms, 6×6×6 k-mesh, spin-polarised): from 11 s (bands at 89 k-points) to 26 s (bands at 320 k-points) on 16 vCPUs (AMD EPYC), summing to 51 s.", "BoltzTraP2, band interpolation and Boltzmann transport (10 atoms, 5 bands, 100 irreducible k-points): 5 s on 4 vCPUs (Intel Xeon).", "Together these used 17 vCPU-minutes."]}}